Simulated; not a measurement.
{"formula": "RbLi6SbO6", "space_group": "R-3m", "property": "refractive index and optical absorption", "method": {"name": "r²SCAN by independent particles, moved to HSE06's gap, without excitons, local fields, phonons or spin–orbit coupling", "program": "dft", "known_error": "In our tests on 54 crystals with direct gaps over 1.2 eV, it missed the refractive index measured below the gap by 3% on average, while Abbe numbers were about a quarter too high, and absorption near the edge was often only half the measured."}, "notes": ["If p, d or f levels of Sb form a band edge, spin–orbit coupling mixes them, which can brighten a weak or forbidden transition, though not one that parity forbids, and can shrink the spread between polarisations.", "The remaining notes are on the crystal's structure and ground state.", "The gap in r²SCAN is typically 20 to 30% too narrow, by our tests."], "structure": {"cell": {"a": 8.273, "c": 7.205}, "sites": [["Rb", "3a", 0, 0, 0], ["Li", "18g", 0.343, 0, 0.5], ["Sb", "3b", 0, 0, 0.5], ["O", "18h", 0.1182, 0.8818, 0.6532]], "relaxed_in": "r²SCAN", "starting_structure": "a calculated one, made by putting other elements into a structure from the Materials Project or the Crystallography Open Database and relaxing it with the learned potential PET-OMat"}, "values": {"refractive_index_at_long_wavelengths": 1.73, "electronic_permittivity": 2.99, "refractive_index_at_589_nm": 1.75, "refractive_index_at_589_nm_by_polarisation": {"across c": 1.76, "along c": 1.73}, "birefringence_at_long_wavelengths": 0.03, "birefringence_at_589_nm": 0.031, "abbe_number": 50, "onset_of_direct_absorption_at_1_per_μm_eV": 5.7, "onset_above_band_gap_eV": 0.49, "onset_of_direct_absorption_at_10_per_μm_eV": 6.33, "direct_absorption_at_589_nm_per_μm": 0, "efficiency_of_an_ideal_solar_cell_0.5_μm_thick_by_direct_absorption_percent": 0.0}, "ground_state": {"method": "r²SCAN", "program": "dft", "energy_above_hull_meV_per_atom": 0, "magnetic_order": "none"}, "notes_on_the_results": {"notes": ["Every transition is moved up by 1.06 eV, which makes the least direct gap 5.21 eV, as in HSE06. That is also its band gap.", "The transition across r²SCAN's least direct gap, at Γ, is forbidden or nearly so: its Kane energy 2|p|²/m is under 0.01 eV. The first transition at that point whose mean Kane energy is 1 eV or more lies 0.43 eV higher.", "Direct absorption that is under 1 per μm, but can still matter in a thick piece, begins at the least direct gap of 5.21 eV.", "Some polarisation reaches 1 per μm at 5.65 eV, and at 5.79 eV all of them do, a spread of 0.14 eV. By axis, it is first reached at 5.79 eV across c and 5.65 eV along c.", "Up to 12 eV, the mean ε₂, smoothed by 0.1 eV, has peaks of 1.9 at 7.1 eV and 6.6 at 10.0 eV.", "The onsets share the error of HSE06's gap. In our tests on crystals other than halides to which it gave 4 to 6 eV, HSE06 missed 14 measured band gaps by 0.4 eV on average, nearly always too narrow, and 28 edges of absorption by as much, either way."]}, "run_times": {"this_property": ["HSE06 single point with band energies (14 atoms, 54 k-points, bands at 2 k-points): 16 s on 16 vCPUs (Intel Xeon).", "r²SCAN single point with independent-particle optics (14 atoms, 128 k-points, 74 bands, k·p interpolation between the k-points): 37 s on 4 vCPUs (Intel Xeon).", "r²SCAN single point with independent-particle optics (14 atoms, 128 k-points, 1 k-point for the optics, 22 empty bands): 17 s on 4 vCPUs (Intel Xeon).", "Together these used 7.9 vCPU-minutes."]}}